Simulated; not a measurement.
{"formula": "RbCuBeSe2", "space_group": "Cmme", "property": "relaxed structure and formation energy", "method": {"name": "r²SCAN", "program": "dft", "known_error": "On compounds other than oxides and halides in our tests, it missed measured formation enthalpies by 0.06 eV per atom and volumes by 1.6% on average. Its competing phases and elements may have used any of our builds. Put on one zero, their energies agreed within 0.13 meV per atom in nine of ten, but about one magnetic run in fifty ended in another state."}, "notes": ["A learned potential took the relaxation's first steps, and DFT finished it. No distortion of lower symmetry was looked for, except any that an order of spins or orbitals brings, so the crystal may be unstable against one.", "The hull is built from a list of measured and predicted phases of these elements, in the same method. Most of those were relaxed by a learned potential and then loosely by DFT, which in a few left the potential's cell as it was.", "In our tests the cohesive energies of 22 transition metals missed by 0.4 eV per atom on average, and a compound carries its elements' errors in proportion.", "The formation energy is relative to bcc Rb, fcc Cu, hcp Be and trigonal Se.", "Our list of phases has no other structure of this formula, so none was compared.", "r²SCAN puts Cu's and Ag's filled d levels too high, so such a compound's gap is typically 0.6 to 1.1 eV too narrow, and can close."], "values": {"formation_energy_eV_per_atom": -0.844, "energy_above_hull_meV_per_atom": 45, "cohesive_energy_eV_per_atom": 3.54, "band_gap_eV": 2.05, "gap_is_direct": false, "least_direct_gap_eV": 2.12, "density_g_per_cm3": 4.4, "volume_Å3_per_atom": 23.86, "magnetic_order": "none", "dimensions_of_bonding": 3, "is_polar": false, "nearest_neighbours_Å": {"Be–Se": 2.28, "Cu–Se": 2.28, "Rb–Se": 3.54}, "neighbours": {"Rb": "8 Se (2 at 3.54, 4 at 3.55 and 2 at 3.97 Å) and 2 Cu at 3.70 Å [RbSe₈ cube; 2 more Se at 4.68 Å]", "Cu": "2 Se at 2.28 Å (180° apart) and 2 Cu at 2.84 Å", "Be": "4 Se at 2.28 Å [BeSe₄ tetrahedron, angles 103 to 114°]", "Se": "1 Cu at 2.28 Å, 2 Be at 2.28 Å and 4 Rb (1 at 3.54, 2 at 3.55 and 1 at 3.97 Å)"}, "shortest_distances_of_other_pairs_Å": {"Be–Be": 2.84, "Cu–Be": 3.42}, "lowest_mixture_of_other_formulas": [{"formula": "Rb2Be3Se4", "space_group": "Ibam", "share_of_atoms": 0.6, "formation_energy_eV_per_atom": -1.12, "structure_is_from": "OQMD"}, {"formula": "RbCu2Se2", "space_group": "I4/mmm", "share_of_atoms": 0.333, "formation_energy_eV_per_atom": -0.65, "structure_is_by_analogy": true}, {"formula": "Cu", "share_of_atoms": 0.067}], "energy_above_that_mixture_meV_per_atom": 45}, "structure": {"cell": {"a": 5.67, "b": 13.519, "c": 6.225}, "sites": [["Rb", "4g", 0, 0.25, 0.2405], ["Cu", "4c", 0, 0, 0], ["Be", "4b", 0.25, 0, 0.5], ["Se", "8m", 0, 0.095, 0.6983]], "relaxed_in": "r²SCAN", "before_relaxation": {"source": "a calculated one from the Alexandria database", "space_group": "Cmme", "cell": {"a": 5.715, "b": 13.632, "c": 6.325}, "sites": [["Rb", "4g", 0, 0.25, 0.246], ["Cu", "4c", 0, 0, 0], ["Be", "4b", 0.25, 0, 0.5], ["Se", "8m", 0, 0.0935, 0.697]]}}, "notes_on_the_results": {"notes": ["Through its 4 Se, Be shares edges with 2 Be. That count leaves out Rb and Cu.", "No moments survive from a start with parallel spins.", "The band gap is indirect, from Γ to the zone-boundary point k = (0, 1, 0). The least direct gap lies at the zone-boundary point k = (0, 1, 0). Here k is in the reciprocal axes of the conventional cell."]}, "run_times": {"relaxation_and_ground_state": ["The learned potential PET-MAD, first guess at the structure, which DFT may not use (10 atoms): 7 s on 4 vCPUs (Intel Xeon).", "r²SCAN single point, 2 runs (10 atoms): 12 s (160 k-points) and 14 s (48 k-points, spin-polarised) on 4 vCPUs (Intel Xeon).", "r²SCAN relaxation (10 atoms, 48 k-points, 5 steps): 14 s on 4 vCPUs (Intel Xeon).", "r²SCAN single point with band energies, 2 runs (10 atoms, 48 k-points): 9 s (bands at 23 k-points) and 19 s (bands at 72 k-points) on 4 vCPUs (Intel Xeon).", "Together these used 5.0 vCPU-minutes."]}}